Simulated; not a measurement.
{"formula": "ScTiSb", "space_group": "I4/mmm", "property": "plasma frequency and Fermi velocity", "method": {"name": "r²SCAN", "program": "The DFT code and BoltzTraP2 26.3.1", "known_error": "In our tests on 28 metals, its plasma frequencies missed the measured ones by 13% in the median and were mostly too high, most of all in the magnets Fe and FeSn, at 1.7 and 2.6 times the measured."}, "notes": ["BoltzTraP2 interpolated the bands from 369 irreducible k-points. The sums over the Fermi surface are at 300 K, without spin–orbit coupling, averaged over magnetic domains. The plasma frequency is Drude's, unscreened. All electrons are taken to have one mean free path λ, which isn't calculated. Correlations that make electrons heavier are left out.", "These are the figures of the magnetic order that is given, and can change much with that order.", "The remaining notes are on the crystal's structure and ground state.", "r²SCAN can give a metal moments that are too large, or that the real one lacks, and can choose the wrong order."], "caution": "The crystal's structure or ground state is in some doubt; see the notes after the results.", "structure": {"cell": {"a": 4.086, "c": 15.28}, "sites": [["Sc", "4e", 0, 0, 0.1715], ["Ti", "4c", 0, 0.5, 0], ["Sb", "4e", 0, 0, 0.365]], "relaxed_in": "r²SCAN", "starting_structure": "a calculated one from the Open Quantum Materials Database"}, "values": {"plasma_frequency_eV": 2.37, "rms_fermi_velocity_1e5_m_per_s": 2.66, "resistivity_times_mean_free_path_1e-16_ohm_m2": 24.6, "lowest_plasma_frequency_eV": 1.93, "highest_plasma_frequency_eV": 2.57, "resistivity_times_mean_free_path_along_best_axis_1e-16_ohm_m2": 21.1, "resistivity_times_mean_free_path_along_worst_axis_1e-16_ohm_m2": 36.7}, "ground_state": {"method": "r²SCAN", "program": "dft", "energy_above_hull_meV_per_atom": 10, "magnetic_order": "antiferromagnetic"}, "notes_on_the_results": {"notes": ["The plasma frequency is 2.57 eV in the ab plane and 1.93 along c, with a root mean square of 2.37. On their own k-mesh, these sums have 0.65 states per eV and atom at the Fermi level.", "The resistivity times λ is 21.1 × 10⁻¹⁶ Ω m² in the ab plane and 36.7 along c, with a harmonic mean of 24.6.", "The remaining notes are on the crystal's structure and ground state.", "The crystal lies 10 meV per atom above another structure of this formula, one from Alexandria in space group P4/nmm.", "In its magnetic order, a distortion strains the crystal by up to 0.3%, which is averaged out in the structure that is given."]}, "run_times": {"this_property": ["r²SCAN single point with band energies, 5 runs (12 atoms, 400 k-points, spin-polarised): from 23 s (bands at 60 k-points) to 3.2 min (bands at 369 k-points) on 16 vCPUs, summing to 6.4 min.", "BoltzTraP2, band interpolation and Boltzmann transport, 3 runs (12 atoms): from 4 s (14 bands, 60 irreducible k-points) to 4 s (16 bands, 369 irreducible k-points) on 4 vCPUs (Intel Xeon), summing to 12 s.", "Together these used 1.7 vCPU-hours."]}}